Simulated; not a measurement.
{"formula": "Cs3Rb4AgF8", "space_group": "C2/m", "property": "refractive index and optical absorption", "method": {"name": "r²SCAN by independent particles, moved to HSE06's gap, without excitons, local fields, phonons or spin–orbit coupling", "program": "dft", "known_error": "In our tests on 54 crystals with direct gaps over 1.2 eV, it missed the refractive index measured below the gap by 3% on average, while Abbe numbers were about a quarter too high, and absorption near the edge was often only half the measured."}, "notes": ["The onsets rest on HSE06's gap, which is too narrow in such halides, and leave out excitons, which lower a real edge and so take back part of that error. In our tests on five, that gap lay from 1.5 eV under the measured edge of absorption to 0.3 above it.", "The remaining notes are on the crystal's structure and ground state.", "r²SCAN puts Cu's and Ag's filled d levels too high, so such a compound's gap is typically 1 to 2 eV too narrow, and can close."], "values": {"refractive_index_at_long_wavelengths": 1.5, "electronic_permittivity": 2.25, "refractive_index_at_589_nm": 1.51, "birefringence_at_long_wavelengths": 0.002, "birefringence_at_589_nm": 0.002, "abbe_number": 73, "onset_of_direct_absorption_at_1_per_μm_eV": 6.67, "onset_above_band_gap_eV": 1.72, "onset_of_direct_absorption_at_10_per_μm_eV": 7.25, "direct_absorption_at_589_nm_per_μm": 0, "efficiency_of_an_ideal_solar_cell_0.5_μm_thick_by_direct_absorption_percent": 0.0}, "structure": {"cell": {"a": 14.077, "b": 8.024, "c": 7.965, "beta": 123.91}, "sites": [["Cs", "2a", 0, 0, 0], ["Cs", "4e", 0.25, 0.25, 0], ["Rb", "2c", 0, 0, 0.5], ["Rb", "2d", 0, 0.5, 0.5], ["Rb", "4f", 0.25, 0.25, 0.5], ["Ag", "2b", 0, 0.5, 0], ["F", "4i", 0.2269, 0, 0.7145], ["F", "4i", 0.2565, 0, 0.269], ["F", "8j", 0.0055, 0.2848, 0.2312]], "relaxed_in": "r²SCAN", "starting_structure": "a calculated one from the Alexandria database"}, "ground_state": {"method": "r²SCAN", "program": "dft", "energy_above_hull_meV_per_atom": 53, "magnetic_order": "none"}, "notes_on_the_results": {"notes": ["Every transition is moved up by 1.42 eV, which makes the least direct gap 5.00 eV, as in HSE06. The band gap in HSE06 is 4.94 eV, and without phonons nothing is absorbed between the two. The calculated cell is nearly 4 copies of a smaller one, whose bands it folds together, so the least direct gap here may be an indirect gap of that smaller cell.", "The transition across r²SCAN's least direct gap, at Γ in this cell's folded zone, is forbidden or nearly so: its Kane energy 2|p|²/m is under 0.01 eV. The first transition at that point whose mean Kane energy is 1 eV or more lies 2.21 eV higher.", "Direct absorption that is under 1 per μm, but can still matter in a thick piece, begins at the least direct gap of 5.00 eV.", "Some polarisation reaches 1 per μm at 6.61 eV, and at 6.73 eV all of them do, a spread of 0.12 eV. The first polarisation lies along b and the last nearly perpendicular to the bc plane, 90° apart.", "Up to 12 eV, the mean ε₂, smoothed by 0.1 eV, has peaks of 0.87 at 8.0 eV and 1.4 at 11.5 eV."]}, "run_times": {"this_property": ["HSE06 single point with band energies (16 atoms, 16 k-points, bands at 4 k-points): 22 s on 16 vCPUs (Intel Xeon).", "r²SCAN single point with independent-particle optics (16 atoms, 48 k-points, 24-point k-mesh for the optics, 139 bands, k·p interpolation between the k-points): 70 s on 4 vCPUs (Intel Xeon).", "r²SCAN single point with independent-particle optics (16 atoms, 48 k-points, 1 k-point for the optics, 36 empty bands): 25 s on 4 vCPUs (Intel Xeon).", "Together these used 12 vCPU-minutes."]}}